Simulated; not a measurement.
{"formula": "TlMnCr2O8", "space_group": "C2/m", "property": "orbital make-up of the electronic states", "method": {"name": "r²SCAN+U (U = 1.7 eV on Mn and 1 eV on Cr), with Löwdin's projections of the states", "program": "our DFT code", "known_error": "In our tests on eleven compounds of Cr to Ni, VASP's U, which acts on other orbitals than our DFT code's, gave the d states 1 to 9 points more of the valence edge, in one made the lowest empty state another band's, and moved the d states' centre up by up to 0.4 eV and the anion's p down by up to 0.6 in the five where those were compared, while another choice of orbitals often changes a share by 10 to 60% of itself."}, "notes": ["Our DFT code projects the states on free atoms' orbitals, made orthogonal by Löwdin's method, and our own script averages over energy, so counts and shares are approximate.", "A shell's centre is the mean energy of the middle 80% of its filled states, over all its element's atoms, and its marks are the means around their 10% and 90% points. Its count includes its share of the bonds, so a formally empty shell has one too.", "What a shell has below the lowest energy that is counted, as in the 2s bands of N, O and F, is left out, so its count can be short.", "Energies are from the valence-band top, and states are counted down to −12 eV, or −17 for Tl 6s. A shell may have gaps between its marks, so its centre is a mean and needn't be a level. Weight in a distant band can pull a mark far out, and the centre too.", "The U lowers the filled states of the shell that it acts on and raises the empty ones, so these figures depend on its size.", "The shares of the highest filled and the lowest empty state are means over any states that are degenerate with them. Those within 0.3 eV can differ, since a flatter band nearby can outweigh that state.", "The rest of the states lies in shells that aren't named, such as most elements' outer s, or in no orbital, as between the atoms. Most metals' empty p shells aren't projected on, so their neighbours' counts and shares take in part of that weight.", "These states are calculated without spin–orbit coupling, which would split Tl 6p.", "The remaining notes are on the crystal's structure and ground state.", "In our tests on oxides, the gap in r²SCAN with a U missed measured ones by 0.5 eV on average, and was about as often too wide as too narrow.", "r²SCAN+U can choose the wrong magnetic order, or give one to a crystal that really has none."], "caution": "The crystal's structure or ground state is in some doubt; see the notes after the results.", "values": {"filled_shells": {"Tl 6s": {"electrons_per_atom": 1.9, "centre_eV": -2.34, "lower_mark_eV": -5.1, "upper_mark_eV": -0.7}, "Tl 6p": {"electrons_per_atom": 0.4, "centre_eV": -3.33, "lower_mark_eV": -5.1, "upper_mark_eV": -1.4}, "Mn 3d": {"electrons_per_atom": 4.8, "centre_eV": -3.61, "lower_mark_eV": -5.6, "upper_mark_eV": -0.8}, "Cr 3d": {"electrons_per_atom": 3.9, "centre_eV": -4.39, "lower_mark_eV": -5.5, "upper_mark_eV": -2.7}, "O 2p": {"electrons_per_atom": 4.7, "centre_eV": -3.02, "lower_mark_eV": -5.3, "upper_mark_eV": -1.1}}, "shares_within_0.3_eV_of_the_valence_band_top_percent": {"O 2p": 49, "Mn 3d": 38, "Cr 3d": 6, "Tl 6s": 1, "the rest": 6}, "shares_within_0.3_eV_of_the_conduction_band_bottom_percent": {"Mn 3d": 36, "O 2p": 31, "Cr 3d": 25, "the rest": 7}, "shares_of_the_highest_filled_state_percent": {"O 2p": 52, "Mn 3d": 38, "Cr 3d": 5, "Tl 6s": 1, "the rest": 5}, "shares_of_the_lowest_empty_state_percent": {"Mn 3d": 35, "Cr 3d": 29, "O 2p": 28, "the rest": 7}}, "structure": {"cell": {"a": 8.92, "b": 5.428, "c": 7.77, "beta": 93.17}, "sites": [["Tl", "2a", 0, 0, 0], ["Mn", "2c", 0, 0, 0.5], ["Cr", "4i", 0.3771, 0, 0.6987], ["O", "4i", 0.2381, 0, 0.558], ["O", "4i", 0.3212, 0, 0.891], ["O", "8j", 0.0178, 0.2453, 0.3251]], "relaxed_in": "r²SCAN+U (U = 1.7 eV on Mn and 1 eV on Cr)", "starting_structure": "a calculated one from the Alexandria database"}, "ground_state": {"method": "r²SCAN+U", "program": "our DFT code", "energy_above_hull_meV_per_atom": 23, "magnetic_order": "antiferromagnetic"}, "notes_on_the_results": {"notes": ["The remaining notes are on the crystal's structure and ground state.", "The electrons with a U may settle in several states, and this is the lowest that a search found in this cell."]}, "run_times": {"this_property": ["Our DFT code, r²SCAN+U single point with density of states (24 atoms, 60 k-points, 462-point k-mesh for the density of states, spin-polarised): 2.4 min on 16 vCPUs (Intel Xeon)."]}}